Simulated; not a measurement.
{"formula": "ErNi9In2", "space_group": "P4/mbm", "property": "Bader charges", "method": {"name": "r²SCAN, with Bader's analysis of the density", "program": "our DFT code", "known_error": "In our tests on ten compounds of lanthanides with 4f in the core, our DFT code's charge on the lanthanide was 0.03 to 0.08 e higher than VASP's, and no other element's differed by more."}, "notes": ["Sites are numbered by element in the order of the structure's list, and are given only where an element's atoms differ by 0.05 e or more.", "A Bader charge is not an oxidation state: in a salt it's usually smaller, and in an alloy it also counts how the atoms share the space.", "Our own script averages the atoms' charges, and gives any maximum of the density on a bond between two like atoms of a non-metal or metalloid to those atoms.", "Electrons between the atoms, as in an electride, count as an atom's unless the density has a maximum there.", "The remaining notes are on the crystal's structure and ground state.", "Er is calculated as trivalent, with its 4f electrons held in the core, so their moment and levels are left out. Its PAW file is pslibrary's, regenerated with an added f projector that was set by agreement with VASP.", "r²SCAN can give a metal moments that are too large, or that the real one lacks, and can choose the wrong order."], "values": {"mean_charges_e": {"Er": 1.66, "Ni": -0.28, "In": 0.41}, "charges_of_unlike_sites_e": {"Ni1": -0.17, "Ni2": -0.23, "Ni3": -0.35}, "mean_basin_volumes_Å3": {"Er": 15.0, "Ni": 12.5, "In": 16.1}}, "structure": {"cell": {"a": 8.126, "c": 4.827}, "sites": [["Er", "2a", 0, 0, 0], ["Ni", "2c", 0, 0.5, 0.5], ["Ni", "8j", 0.0637, 0.2054, 0.5], ["Ni", "8k", 0.1764, 0.6764, 0.2516], ["In", "4g", 0.3751, 0.8751, 0]], "relaxed_in": "r²SCAN", "starting_structure": "a calculated one from the Materials Project"}, "ground_state": {"method": "r²SCAN", "program": "our DFT code", "energy_above_hull_meV_per_atom": 17, "magnetic_order_without_4f_moments": "antiferromagnetic"}, "run_times": {"this_property": ["Our DFT code, r²SCAN single point with Bader charges (48 atoms, 150 k-points, spin-polarised): 3.3 min on 16 vCPUs (AMD EPYC)."]}}